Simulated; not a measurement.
{"formula": "Sr4Ti3IrO12", "space_group": "P4/m", "property": "altermagnetism and spin splitting", "method": {"name": "r²SCAN", "program": "dft", "known_error": "Its classing of a given order agreed with a second analysis for all 137 antiferromagnets in our tests, so it is as sure as the calculated order and structure."}, "notes": ["These values belong to the calculated collinear order, which may well not be the real one, and another order would have others.", "In the calculated order, spins are opposed in all of the Ir–Ir pairs at 5.51 Å and in none at 7.79 Å. The real crystal's pattern can be another.", "The values leave out spin–orbit coupling.", "The remaining notes are on the crystal's structure and ground state.", "The ground state's band edges weren't searched for again with spin–orbit coupling, so its gap with that may be too wide. The ground state's two gaps alone don't show whether spin–orbit coupling has inverted the bands.", "With spin–orbit coupling a gap in r²SCAN is usually too narrow, unless the bands are inverted, so it needn't be nearer the real one than the gap without.", "The magnetic orders were compared without spin–orbit coupling, which is strong on Ir, and can change which is lowest.", "r²SCAN can choose the wrong magnetic order, or give one to a crystal that really has none."], "caution": "The crystal's structure or ground state is in some doubt; see the notes after the results.", "structure": {"cell": {"a": 5.506, "c": 7.903}, "sites": [["Sr", "4i", 0, 0.5, 0.2444], ["Ti", "1a", 0, 0, 0], ["Ti", "1b", 0, 0, 0.5], ["Ti", "1c", 0.5, 0.5, 0], ["Ir", "1d", 0.5, 0.5, 0.5], ["O", "2g", 0, 0, 0.2496], ["O", "2h", 0.5, 0.5, 0.2441], ["O", "4j", 0.2306, 0.2676, 0], ["O", "4k", 0.2246, 0.7278, 0.5]], "relaxed_in": "r²SCAN", "starting_structure": "a calculated one from the Open Quantum Materials Database"}, "values": {"is_altermagnet": false, "largest_spin_moment_within_a_sphere_μB": 0.37}, "ground_state": {"method": "r²SCAN", "program": "dft", "energy_above_hull_meV_per_atom": 0, "magnetic_order": "antiferromagnetic"}, "notes_on_the_results": {"notes": ["It isn't an altermagnet, since a translation takes one spin's atoms to the other's, which makes the two spins' bands the same at every k-point. None of the orders that were searched is one.", "The remaining notes are on the crystal's structure and ground state.", "The crystal's relaxation began in space group P-1 with 20 atoms in the primitive cell, and ended within 0.03 Å of the higher symmetry of space group P4/m.", "Without a U, the gap in r²SCAN of a compound with moments on an open d shell can be several times too narrow.", "Spin–orbit coupling takes the ground state's largest spin moment from 0.37 to 0.09 μB."]}}